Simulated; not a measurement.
{"formula": "C22H30CoN12O8", "space_group": "P-1", "property": "effective masses", "method": {"name": "r²SCAN+rVV10 without spin–orbit coupling or phonons, as the bare bands' conductivity masses, averaged over each edge's carriers at 300 K", "program": "The DFT code and BoltzTraP2 26.3.1"}, "notes": ["A carrier's mass is the harmonic mean over directions.", "The distance to the next band is the least at one k-point, among the states within 0.1 eV of the edge.", "A density-of-states mass is that of one band with both spins which would hold as many carriers.", "The moments are held in their order, which a real crystal may have lost at 300 K. Another order, even of nearly the same energy, can halve or double a heavy mass.", "Values are capped at 50 mₑ. A heavier mass is only rough, and the interpolation's noise can make it far too light.", "Coordinates of k are in the reciprocal axes of the conventional cell.", "The remaining notes are on the crystal's structure and ground state.", "Without a U, the gap in r²SCAN+rVV10 of a compound with moments on an open d shell can be several times too narrow.", "r²SCAN+rVV10 can choose the wrong magnetic order, or give one to a crystal that really has none."], "caution": "Some of these results are doubtful; see the notes after them.", "structure": {"cell": {"a": 8.326, "b": 8.747, "c": 9.669, "alpha": 84.87, "beta": 86.27, "gamma": 67.52}, "sites": [["Co", "1a", 0, 0, 0], ["C", "2i", 0.0589, 0.3556, 0.6326], ["C", "2i", 0.1361, 0.6352, 0.9542], ["C", "2i", 0.1929, 0.1969, 0.4295], ["C", "2i", 0.2267, 0.4657, 0.9748], ["C", "2i", 0.2795, 0.6877, 0.1285], ["C", "2i", 0.3346, 0.7335, 0.4903], ["C", "2i", 0.3489, 0.4068, 0.0775], ["C", "2i", 0.3519, 0.127, 0.3513], ["C", "2i", 0.3576, 0.3138, 0.5689], ["C", "2i", 0.376, 0.52, 0.1556], ["C", "2i", 0.5004, 0.8476, 0.6186], ["O", "2i", 0.0294, 0.9933, 0.7798], ["O", "2i", 0.0545, 0.1829, 0.4094], ["O", "2i", 0.2107, 0.0694, 0.0091], ["O", "2i", 0.3548, 0.3947, 0.666], ["N", "2i", 0.1605, 0.7453, 0.0299], ["N", "2i", 0.2081, 0.2875, 0.5368], ["N", "2i", 0.3714, 0.9284, 0.7061], ["N", "2i", 0.3946, 0.0285, 0.2434], ["N", "2i", 0.4406, 1.0026, 0.7889], ["N", "2i", 0.4958, 0.7537, 0.5152], ["H", "2i", 0.0175, 0.0651, 0.2781], ["H", "2i", 0.0546, 0.6466, 0.415], ["H", "2i", 0.0427, 0.4813, 0.6523], ["H", "2i", 0.0396, 0.6861, 0.8751], ["H", "2i", 0.0801, 0.2791, 0.7304], ["H", "2i", 0.1521, 0.9639, 0.7464], ["H", "2i", 0.2041, 0.3822, 0.9098], ["H", "2i", 0.2397, 0.8485, 0.4443], ["H", "2i", 0.2745, 0.0424, 0.0964], ["H", "2i", 0.2992, 0.0552, 0.9323], ["H", "2i", 0.2982, 0.78, 0.1862], ["H", "2i", 0.2811, 0.6992, 0.5884], ["H", "2i", 0.3645, 0.6354, 0.4201], ["H", "2i", 0.4249, 0.2753, 0.0932], ["H", "2i", 0.4746, 0.4818, 0.233]], "relaxed_in": "r²SCAN+rVV10", "starting_structure": "a measured one from the Crystallography Open Database"}, "values": {"electron_mass_mₑ": "over 50", "electron_masses_by_direction_mₑ": {"at 19° from b": "over 50", "at 19° from the normal to the bc plane": "over 50", "normal to the ab plane": "over 50"}, "electron_density_of_states_mass_mₑ": 13, "effective_density_of_conduction_states_at_300_K_per_cm3": 1.2e+21, "conduction_bottom_at": "zone-boundary point k = (0, 0, 0.5)", "distance_to_the_next_conduction_band_of_its_spin_eV": 0.51, "distance_to_the_conduction_bottom_of_the_other_spin_eV": 0.51, "hole_mass_mₑ": "over 50", "hole_masses_by_direction_mₑ": {"at 2° from [1−10]": 23, "at 5° from [110]": "over 50", "at 2° from the normal to the ab plane": "over 50"}, "hole_density_of_states_mass_mₑ": 10, "effective_density_of_valence_states_at_300_K_per_cm3": 8.3e+20, "valence_top_at": "Γ", "distance_to_the_next_valence_band_of_its_spin_eV": 0.11, "distance_to_the_valence_top_of_the_other_spin_eV": 0.54}, "ground_state": {"method": "r²SCAN+rVV10", "program": "dft", "energy_above_hull_meV_per_atom": 190, "magnetic_order": "ferromagnetic", "kind_of_order_is_decided_in_this_method": false}, "notes_on_the_results": {"notes": ["The conduction band comes within 0.02 eV of its bottom at Γ too.", "Electrons, whose edge lies at the zone-boundary point k = (0, 0, 0.5): 330 mₑ at 19° from b, 470 at 19° from the normal to the bc plane and 10000 normal to the ab plane, with a harmonic mean of 570. Their band comes within 0.02 eV of that edge at Γ, where the gap counts as direct. Their density-of-states mass, that of one band with both spins which would hold as many carriers as all their valleys do, is 13.4 mₑ. At the edge's own wavevector, the next band of its spin lies 0.53 eV higher. Among the states within 0.1 eV of the edge, that vertical distance falls to about 0.51 eV. The other spin's edge lies about 0.51 eV higher.", "Holes, whose edge lies at Γ: 23.1 mₑ at 2° from [1−10], 630 at 5° from [110] and 2600 at 2° from the normal to the ab plane, with a harmonic mean of 66. Their density-of-states mass, that of one band with both spins which would hold as many carriers as all their valleys do, is 10.3 mₑ. At the edge's own wavevector, the next band of its spin lies 0.15 eV lower. Among the states within 0.1 eV of the edge, that vertical distance falls to about 0.11 eV. The other spin's edge lies about 0.54 eV lower.", "The gap of these bands, 1.74 eV, is well under HSE06's, 4.16, but HSE06 can overstate the gaps of such compounds, so either may be the nearer.", "The remaining notes are on the crystal's structure and ground state.", "Its volume ends 8% smaller than in the measured structure from which it began. The calculation leaves out thermal and zero-point expansion.", "The magnetic order is undecided, since the lowest states are too close to rank with confidence. The spins lie 8.3 Å or more apart and hardly couple, so they would be paramagnetic at all but the lowest temperatures."], "on_the_method": {"known_error": "We have no test on magnets or on crystals of molecules or on bands as narrow as its electrons' and holes', whose masses depend strongly on the functional, and whose real carriers often hop as small polarons."}}, "run_times": {"this_property": ["r²SCAN+rVV10 single point with band energies, 5 runs (73 atoms, 64 k-points, spin-polarised): from 42 s (bands at 1 k-point) to 2.6 min (bands at 320 k-points) on 16 vCPUs (AMD EPYC), summing to 7.4 min.", "BoltzTraP2, band interpolation and Boltzmann transport (73 atoms, 3 bands, 46 irreducible k-points): 2 s on 4 vCPUs (AMD EPYC).", "Together these used 2.0 vCPU-hours."]}}